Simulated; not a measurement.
{"series": "Capture at the (0/-1) level of F_O in β-Ga₂O₃, alone and with a neighbouring defect", "what_changes": "the neighbour", "about": "These values are gathered from the members' own records, and the series may have further members that aren't given here. A pair of members is compared in the methods that have both. The methods disagree on it if two put it in opposite orders, each by more than any stated margin, and it's otherwise too close to tell if one is within that margin. Signs are counted likewise. A percentage is null where the mean size is within the margin. Agreement between methods doesn't show that they're right.", "quantities": [{"quantity": "the level above the valence band, in eV", "methods_and_checks": ["DFT, in supercells of 120 to 224 sites, with the screened hybrid HSE06, r²SCAN with 1/ε∞ of exact exchange (DD-r²SCAN), the middle-range hybrid HISS and plain r²SCAN. Each has its own band edges and its own curves, along the line between the two charges' minima. A small v is a vacancy. HSE06's levels passed their lab check, missing 55 measured ones, mostly in Si, Ge and GaN, by 0.13 eV on average (10% of the gap), while HISS's and r²SCAN's failed it. HSE06's differences within a host missed by 0.14 eV, nearly their own mean size, its only three in oxides were about 0.4 eV too shallow, and no gate oxide or silicon nitride was checked."], "members": [{"member": "F_O–v_Ga", "note": "It lies on site 1 of Ga's 2 kinds (4 O at a mean 1.84 Å in the crystal) and site 1 of O's 3 kinds (3 Ga at a mean 1.91 Å in the crystal). Its own record has further notes.", "HSE06": 1.2, "DD-r²SCAN": 1.91, "HISS": 1.71, "r²SCAN": 0.48}, {"member": "F_O–Li_Ga", "note": "It lies on site 1 of Ga's 2 kinds (4 O at a mean 1.84 Å in the crystal) and site 1 of O's 3 kinds (3 Ga at a mean 1.91 Å in the crystal). Its own record has further notes.", "HSE06": 1.34, "DD-r²SCAN": 2.15, "HISS": 1.97, "r²SCAN": 0.6}, {"member": "F_O–O_i", "note": "It lies on site 1 of O's 3 kinds (3 Ga at a mean 1.91 Å in the crystal). 0 is never the stable charge if another defect of the same atoms counts at -1. Its own record has further notes. In F_O–O_i(0), F has left its site. In F_O–O_i(-1), F has left its site.", "HSE06": 1.45, "DD-r²SCAN": 2.19, "HISS": 2.02, "r²SCAN": 0.68}], "agreement": {"margin": 0.03, "all methods": {"on_each_member's_sign": {"agree": 3, "disagree": 0}, "on_each_pair's_order": {"agree": 3, "disagree": 0}}, "DD-r²SCAN against HSE06": {"on_each_member's_sign": {"agree": 3, "disagree": 0}, "on_each_pair's_order": {"agree": 3, "disagree": 0}, "mean_difference": 0.753, "mean_absolute_difference_as_percent_of_the_mean_size": 56.6, "mean_absolute_difference_in_changes_between_members_as_percent_of_their_mean_size": 40.0}, "HISS against HSE06": {"on_each_member's_sign": {"agree": 3, "disagree": 0}, "on_each_pair's_order": {"agree": 3, "disagree": 0}, "mean_absolute_difference_as_percent_of_the_mean_size": 42.9, "mean_absolute_difference_in_changes_between_members_as_percent_of_their_mean_size": 48.0}, "r²SCAN against HSE06": {"on_each_member's_sign": {"agree": 3, "disagree": 0}, "on_each_pair's_order": {"agree": 3, "disagree": 0}, "mean_difference": -0.743, "mean_absolute_difference_as_percent_of_the_mean_size": 55.9, "mean_absolute_difference_in_changes_between_members_as_percent_of_their_mean_size": 20.0}}}, {"quantity": "the mean of the two charges' relaxation energies, in eV", "methods_and_checks": ["DFT, in supercells of 120 to 224 sites, with the screened hybrid HSE06, r²SCAN with 1/ε∞ of exact exchange (DD-r²SCAN), the middle-range hybrid HISS and plain r²SCAN. Each has its own band edges and its own curves, along the line between the two charges' minima. A small v is a vacancy. These missed their lab check: 20 in HSE06, mostly in GaN, were too large by 0.17 eV on average (53% of their mean), as an offset and not a factor, though changes within a host were good to 28%."], "members": [{"member": "F_O–v_Ga", "note": "It lies on site 1 of Ga's 2 kinds (4 O at a mean 1.84 Å in the crystal) and site 1 of O's 3 kinds (3 Ga at a mean 1.91 Å in the crystal). Its own record has further notes. r²SCAN's rests on an extended curve.", "HSE06": 1.26, "DD-r²SCAN": 1.44, "HISS": 1.5, "r²SCAN": 0.88}, {"member": "F_O–Li_Ga", "note": "It lies on site 1 of Ga's 2 kinds (4 O at a mean 1.84 Å in the crystal) and site 1 of O's 3 kinds (3 Ga at a mean 1.91 Å in the crystal). Its own record has further notes. r²SCAN's rests on an extended curve.", "HSE06": 1.22, "DD-r²SCAN": 1.39, "HISS": 1.45, "r²SCAN": 0.94}, {"member": "F_O–O_i", "note": "It lies on site 1 of O's 3 kinds (3 Ga at a mean 1.91 Å in the crystal). 0 is never the stable charge if another defect of the same atoms counts at -1. Its own record has further notes. In F_O–O_i(0), F has left its site. In F_O–O_i(-1), F has left its site. r²SCAN's rests on an extended curve.", "HSE06": 1.66, "DD-r²SCAN": 1.78, "HISS": 1.85, "r²SCAN": 1.47}], "agreement": {"margin": 0.03, "all methods": {"on_each_member's_sign": {"agree": 3, "disagree": 0}, "on_each_pair's_order": {"agree": 2, "disagree": 1}}, "DD-r²SCAN against HSE06": {"on_each_member's_sign": {"agree": 3, "disagree": 0}, "on_each_pair's_order": {"agree": 3, "disagree": 0}, "mean_difference": 0.157, "mean_absolute_difference_as_percent_of_the_mean_size": 11.4, "mean_absolute_difference_in_changes_between_members_as_percent_of_their_mean_size": 13.6}, "HISS against HSE06": {"on_each_member's_sign": {"agree": 3, "disagree": 0}, "on_each_pair's_order": {"agree": 3, "disagree": 0}, "mean_absolute_difference_as_percent_of_the_mean_size": 15.9, "mean_absolute_difference_in_changes_between_members_as_percent_of_their_mean_size": 11.4}, "r²SCAN against HSE06": {"on_each_member's_sign": {"agree": 3, "disagree": 0}, "on_each_pair's_order": {"agree": 2, "disagree": 1}, "mean_difference": -0.283, "mean_absolute_difference_as_percent_of_the_mean_size": 20.5, "mean_absolute_difference_in_changes_between_members_as_percent_of_their_mean_size": 43.2}}}, {"quantity": "the classical barrier to capturing an electron, in eV, where the level is in the gap and the curves give one under 2.5", "methods_and_checks": ["DFT, in supercells of 120 to 224 sites, with the screened hybrid HSE06, r²SCAN with 1/ε∞ of exact exchange (DD-r²SCAN), the middle-range hybrid HISS and plain r²SCAN. Each has its own band edges and its own curves, along the line between the two charges' minima. A small v is a vacancy. These missed their lab check: half of 16 in HSE06 were 0.12 to 2.3 eV where the measured activation energy is under 0.09, so a high one doesn't show that the real capture is slow."], "members": [{"member": "F_O–v_Ga", "note": "It lies on site 1 of Ga's 2 kinds (4 O at a mean 1.84 Å in the crystal) and site 1 of O's 3 kinds (3 Ga at a mean 1.91 Å in the crystal). Its own record has further notes. HSE06's, DD-r²SCAN's, HISS's and r²SCAN's rest on an extended curve."}, {"member": "F_O–Li_Ga", "note": "It lies on site 1 of Ga's 2 kinds (4 O at a mean 1.84 Å in the crystal) and site 1 of O's 3 kinds (3 Ga at a mean 1.91 Å in the crystal). Its own record has further notes."}, {"member": "F_O–O_i", "note": "It lies on site 1 of O's 3 kinds (3 Ga at a mean 1.91 Å in the crystal). 0 is never the stable charge if another defect of the same atoms counts at -1. Its own record has further notes. In F_O–O_i(0), F has left its site. In F_O–O_i(-1), F has left its site.", "HSE06": 0.08, "r²SCAN": 0.05}]}, {"quantity": "the classical barrier to capturing a hole, in eV, where the level is in the gap and the curves give one under 2.5", "methods_and_checks": ["DFT, in supercells of 120 to 224 sites, with the screened hybrid HSE06, r²SCAN with 1/ε∞ of exact exchange (DD-r²SCAN), the middle-range hybrid HISS and plain r²SCAN. Each has its own band edges and its own curves, along the line between the two charges' minima. A small v is a vacancy. These missed their lab check: half of 16 in HSE06 were 0.12 to 2.3 eV where the measured activation energy is under 0.09, so a high one doesn't show that the real capture is slow."], "members": [{"member": "F_O–v_Ga", "note": "It lies on site 1 of Ga's 2 kinds (4 O at a mean 1.84 Å in the crystal) and site 1 of O's 3 kinds (3 Ga at a mean 1.91 Å in the crystal). Its own record has further notes. HSE06's, HISS's and r²SCAN's rest on an extended curve.", "HSE06": 0.0, "HISS": 0.04, "r²SCAN": 0.02}, {"member": "F_O–Li_Ga", "note": "It lies on site 1 of Ga's 2 kinds (4 O at a mean 1.84 Å in the crystal) and site 1 of O's 3 kinds (3 Ga at a mean 1.91 Å in the crystal). Its own record has further notes. HSE06's, DD-r²SCAN's, HISS's and r²SCAN's rest on an extended curve.", "HSE06": 0.01, "HISS": 0.07, "r²SCAN": 0.01}, {"member": "F_O–O_i", "note": "It lies on site 1 of O's 3 kinds (3 Ga at a mean 1.91 Å in the crystal). 0 is never the stable charge if another defect of the same atoms counts at -1. Its own record has further notes. In F_O–O_i(0), F has left its site. In F_O–O_i(-1), F has left its site. HSE06's, DD-r²SCAN's, HISS's and r²SCAN's rest on an extended curve.", "HSE06": 0.0, "DD-r²SCAN": 0.06, "HISS": 0.02, "r²SCAN": 0.07}]}]}